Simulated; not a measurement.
{"material": "amorphous Si₃₉Bi₃₃Pb₂₈ oxide", "nominal_atomic_percent": {"Bi": 12.92, "O": 60.86, "Pb": 10.96, "Si": 15.26}, "how_its_cells_were_made": "The learned potential PET-MAD-S 1.6 cooled 6 melts of about 98 atoms (starting temperature 3800 to 4300 K) at 83 to 95 K/ps, with its pressure corrected to DFT's, to 45% of their starting temperature, and then to 300 K in a few ps. VASP, in r²SCAN+rVV10 without spin, then relaxed each glass's atoms and volume at 0 K. Springs kept the hot anions from pairing. So fast a quench leaves more disorder than a real glass has, and the composition may really crystallise or unmix.", "cell": "Number 5 of 6. One cell's values scatter about the glass's.", "atoms_in_the_cell": {"Bi": 14, "O": 62, "Pb": 11, "Si": 15}, "structure": {"method": "A learned potential's quench, last relaxed in r²SCAN+rVV10 by our DFT code.", "cubic_cell_side_angstrom": 11.834, "positions_angstrom": {"Bi": [[4.12, 1.42, 1.18], [5.97, 7.76, 0.1], [5.6, 10.38, 3.38], [2.2, 0.31, 4.46], [1.35, 8.49, 10.85], [0.16, 8.98, 2.85], [7.62, 3.09, 3.47], [9.0, 9.52, 2.0], [8.71, 4.58, 9.41], [10.61, 10.75, 9.24], [9.99, 2.31, 6.41], [7.41, 8.08, 8.55], [1.5, 0.76, 10.83], [8.44, 1.09, 0.31]], "O": [[11.02, 1.0, 10.59], [4.82, 3.79, 0.95], [5.96, 8.45, 6.67], [6.67, 2.15, 0.88], [8.2, 7.39, 10.59], [3.1, 6.03, 7.69], [10.57, 3.39, 8.95], [3.04, 11.42, 0.43], [8.69, 0.09, 2.86], [8.86, 2.4, 10.5], [9.54, 6.24, 8.23], [0.28, 11.12, 7.73], [6.88, 0.45, 10.61], [0.56, 10.41, 10.51], [7.48, 10.46, 4.68], [7.08, 1.27, 4.63], [5.47, 3.26, 6.69], [0.0, 3.48, 1.6], [8.16, 3.24, 7.27], [6.92, 9.83, 11.76], [1.26, 1.58, 8.72], [9.84, 5.44, 11.28], [3.3, 8.41, 6.38], [7.15, 4.52, 5.14], [9.23, 2.63, 1.62], [10.83, 7.58, 10.2], [1.85, 6.52, 5.34], [4.44, 6.33, 5.32], [9.85, 7.73, 0.87], [0.26, 6.71, 7.93], [2.25, 2.15, 1.95], [1.56, 4.09, 3.66], [2.49, 0.28, 6.57], [7.35, 4.78, 1.11], [2.64, 11.45, 9.12], [2.47, 3.57, 6.08], [9.96, 8.74, 3.7], [1.8, 9.18, 1.0], [9.54, 2.9, 4.28], [10.34, 8.77, 8.0], [4.1, 1.38, 4.48], [6.72, 5.4, 7.71], [0.0, 4.28, 5.98], [4.46, 10.24, 7.82], [4.46, 5.82, 2.47], [0.45, 10.37, 4.37], [6.34, 3.76, 10.61], [3.33, 10.41, 2.82], [10.89, 10.3, 1.63], [5.62, 8.32, 3.45], [4.4, 9.05, 0.87], [9.44, 0.33, 5.43], [0.62, 1.95, 4.91], [9.79, 0.94, 8.35], [4.93, 10.76, 10.25], [7.34, 10.11, 9.14], [3.07, 8.91, 9.76], [3.65, 1.89, 11.04], [4.64, 10.41, 5.27], [4.2, 6.16, 11.67], [5.68, 7.63, 9.76], [2.37, 4.73, 1.21]], "Pb": [[3.46, 7.51, 3.34], [4.8, 5.55, 9.26], [10.84, 1.5, 2.8], [6.71, 7.09, 5.02], [1.4, 4.41, 8.09], [5.3, 0.87, 6.26], [11.56, 6.5, 5.7], [10.47, 10.05, 5.71], [5.41, 1.91, 9.6], [9.85, 4.82, 1.63], [4.3, 3.87, 4.72]], "Si": [[8.18, 0.06, 4.4], [10.15, 1.95, 9.59], [3.18, 10.03, 1.25], [3.77, 10.25, 9.26], [1.16, 3.46, 5.13], [10.72, 7.3, 8.56], [6.87, 4.12, 6.71], [4.62, 9.33, 6.5], [3.16, 6.77, 6.27], [6.56, 10.69, 10.44], [1.61, 0.22, 7.91], [9.63, 7.07, 11.26], [1.52, 3.62, 2.06], [3.94, 5.19, 1.09], [6.41, 3.72, 0.4]]}}, "density": {"method": "The volume that VASP's r²SCAN+rVV10 gave after the learned potential's quench.", "known_error": "It was 4% from the measured density (root mean square) in 45 oxide glasses and dense films.", "g_per_cm3": 6.63}, "thermal_conductivity": {"method": "Calculated by the harmonic theory of Allen and Feldman, in r²SCAN+rVV10 without spin, by our plane-wave PAW DFT code. That relaxed the cell's atoms again at its volume, to 0.003 eV/Å, and found its force constants by perturbation theory, at 500 eV and Γ. They were interpolated to 4×4×4 wavevectors, with the long-ranged forces of the Born charges. A mode's diffusivity sums its couplings to the others by the heat flux, and we gave that sum's delta function a Gaussian's standard deviation of 0.96 meV, which is four spacings of the lower half of the modes. The modes have Bose–Einstein statistics, and the structure is frozen at every temperature. Anharmonicity, the long free paths of sound waves, any electrons' heat and a film's interfaces are left out.", "known_error": "It usually reads low, and it failed its check on films. For about 55 bulk oxide glasses at room temperature, it gave a median 0.8 of the measured value, and 0.65 to 1.1 for eight in ten. About a quarter of those were measured as diffusivities, which we multiplied by our own heat capacities. For 19 oxide and nitride films the median was 0.8 too, but that range was 0.5 to 1.6, and it predicted the changes between one laboratory's films no better than assuming none. In–Zn and In–Ga–Zn oxides read 0.45 to 0.75, and no oxide of Hf or Zr could be checked. Other temperatures are nearly unchecked, and the cold values can be much lower still, as Si₃N₄'s was at 100 K.", "cautions": ["Some of these results are doubtful; see the notes after them."], "at_300_k_w_per_m_k": 0.426, "along_x_y_and_z_at_300_k_w_per_m_k": [0.426, 0.418, 0.434], "by_temperature_w_per_m_k": {"100 K": 0.261, "150 K": 0.327, "200 K": 0.372, "250 K": 0.403, "300 K": 0.426, "400 K": 0.457, "500 K": 0.475, "600 K": 0.486}, "notes_on_the_results": {"cautions": ["In this cell, some interpolated modes away from Γ are imaginary, and are left out."]}}, "dielectric_response": {"method": "Perturbation theory in r²SCAN+rVV10 by our DFT code, on a shifted 2×2×2 mesh, with the ions' part from the harmonic modes at Γ. One soft mode can dominate that part in a cell.", "known_error": "These weren't themselves checked against measurements. In 356 oxide cells both constants were a median 2% above those of a method in VASP, whose static constant erred by about 25% against measured oxides. That one was 1.6 to 1.8 times too high for five of nine films with much La or Zr, and only 0.4 to 0.6 of the four highest measured constants, those of Nb₂O₅, SrTa₂O₆, LaLuO₃ and a bismuth borate.", "electronic_dielectric_constant": 4.02, "static_dielectric_constant": 18.3, "mean_born_charges_e": {"Bi": 3.92, "O": -2.2, "Pb": 2.9, "Si": 3.3}}, "run_times": ["r²SCAN+rVV10 relaxation, perturbation theory with a field and Allen–Feldman sums in our DFT code (102 atoms): 795 s on 16 vCPUs (AMD EPYC)."]}